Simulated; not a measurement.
{"fragment": "SiHCl2", "formula": "SiHCl2", "covered_by": "iPr-dad*, 1 in the cell, or 0.6 a nm²", "abbreviations": {"iPr-dad": "1,4-diisopropyl-1,4-diazabutadiene, C8H16N2"}, "face": "CoSi(100)", "about": "Part of a network of reactions for the thermal atomic layer deposition of CoSi on itself. The slab was cut from the crystal at rev-vdW-DF2's lattice (a = 4.419 Å), and is 7.5 Å thick, with its lowest 50% of atoms held and Co and Si outermost. In rev-vdW-DF2 it had the lowest surface energy, by only 1 to 3%, of 29 endings of 6 low-index faces that aren't polar, each in its smallest cell, at chemical potentials midway between those of the film's equilibria with its two neighbouring solids. In rev-vdW-DF2's tests of this slab with Cl, CO and an adatom, a finer k-mesh than the energies' moved an energy of adsorption by up to 0.008 eV (0.5%), a wider cell (where the site was the same) by 0.005 eV (0.3%), and more held layers by 0.01 eV (0.7%), where the percentages are of those energies' mean size. The clean slab has no moment in rev-vdW-DF2, but r²SCAN+rVV10 has a magnetic state that is 20 meV an atom lower, which isn't used.", "method": "Plane-wave PAW DFT in our DFT code. rev-vdW-DF2 made the structures and vibrations, from starts that learned potentials proposed, and r²SCAN+rVV10, optB88-vdW and RPBE are single points on those structures. optB88-vdW is close kin to rev-vdW-DF2, so their agreement shows little. RPBE has no dispersion, so it binds large fragments too weakly, to the slab and to each other. A star marks what is adsorbed. Energies are electronic, with no zero-point energy unless they say so. PET-MAD ran with D3 dispersion. The slab is Co64Si64, with its lowest 64 atoms held, in a cell of 1.56 nm² by 25 Å, with a dipole correction. Its k-mesh is 2×2 shifted for structures and 2×2 shifted for energies, which are extrapolated from a Gaussian smearing of 0.2 eV. Each energy had a search for lower electronic states. rev-vdW-DF2's also tested for a magnet, and the other methods have spin only where it found one. In a bond or a structure the slab's atoms are marked (s) and the layer's (l), and z is from the slab's highest atom under the layer alone. Atoms count as bonded within 1.22 times the sum of their covalent radii plus 0.1 Å, and hollows of different stacking aren't told apart. Wavenumbers are with the slab held still, so by the reduced mass the stretch of a bond to one of its atoms is too low, by up to about half where that atom is much the lighter. The layer is held still too, so the stretch of a heavy atom's bond to one of its light atoms can be several times too low. The layer's copies are spectators, and whatever the equation names is added to them. Every structure has that same count, which stay whole on the slab but are arranged anew, and its energy is taken against the layer alone, as its own search arranged it, which needn't be the lowest way. What is added can squeeze the spectators into the rest of a small cell, which can cost more than on a wide face at this coverage. Only a metal atom that is added, bare or in a complex, may bond to spectators, and not if one of its ligands is their like. Any other bond to one counts as another species, and so as another step. Whether such a layer would form, or last at a process's temperature, isn't tested here.", "the_layer_alone_in_rev-vdW-DF2": {"copies_by_their_bonds": {"C to 1 Co; C to 1 Co and 1 Si; N to 1 Co and 1 Si; N to 1 Si": 1}}, "known_errors": ["Against 9 binding energies of H, O and small molecules on Ru, Rh and Ir, derived from measurements, the mean absolute error was 0.33 eV (29% of the mean size) in rev-vdW-DF2, 0.49 (43%) in r²SCAN+rVV10, 0.33 (29%) in optB88-vdW and 0.29 (25%) in RPBE. In rev-vdW-DF2, all of them were too strong. RPBE's error is mostly that of NH₃ and two alkanes, which it binds too weakly or not at all. In rev-vdW-DF2, 7 differences between them of over 0.2 eV (0.61 on average) were 25% off, and 100% had the right sign. So rev-vdW-DF2 missed our pass mark (0.2 eV and 25%, with differences under 50% off and 85% right in sign). Trends between faces are barely tested. No measured case had a halogen, a precursor or a large ligand, or was on Mo or a compound.", "That check is of clean faces. Among spectators only two values were checked, water's binding among O on Ru and CO's barrier to burning among O on Rh (with 0.44 of a layer, against the measured 0.5), and the mean absolute error was 0.18 eV (20% of the mean size) in rev-vdW-DF2, 0.33 (37%) in r²SCAN+rVV10, 0.18 (21%) in optB88-vdW and 0.27 (30%) in RPBE. These are too few for a pass.", "A lower arrangement may exist. A fragment that is no step's reactant has seldom had such a start.", "Of 161 random states and tops on covered faces, a search twice as long from another seed found one lower by over 0.1 eV for 29 (18%), by 1.12 eV at most, and only a higher one for 25. It found one for 1 of the 2 that had none.", "In 14 random cases with no spin in the narrower cells, VASP's r²SCAN+rVV10 gave the saddles' heights over their two ends within 0.008 eV of this program's on average (1.0% of their mean size), and 0.04 eV at worst."], "search": "The learned potential PET-MAD relaxed 72 starts, and then 32 changes to the lowest. Some were set aside, as it broke up (3 starts). Another learned potential relaxed the lowest again. DFT relaxed 4 of the proposed structures.", "reaction": "2 HCl(g) + SiH4(g) → SiHCl2* + 2.5 H2(g)", "its_energy_eV": {"covered": {"rev-vdW-DF2": -3.25, "r²SCAN+rVV10": -3.59, "optB88-vdW": -3.14, "RPBE": -1.91, "range": "1.68 eV, 57% of their mean size (0.45 eV without RPBE)", "signs": "agree"}, "clean": {"rev-vdW-DF2": -3.11, "r²SCAN+rVV10": -3.41, "optB88-vdW": -2.99, "RPBE": -2.01}}, "rise_from_the_clean_face_eV": {"rev-vdW-DF2": -0.14, "r²SCAN+rVV10": -0.18, "optB88-vdW": -0.15, "RPBE": 0.1, "range": "0.28 eV, 196% of their mean size (0.04 eV without RPBE)", "signs": "differ, but only by RPBE's"}, "in_rev-vdW-DF2": {"bonded": "Si to 2 Co and 2 Si; H to 1 Co; Cl to 1 Co", "bonded_on_the_clean_face": "Si to 2 Co and 3 Si; H to 1 Co; Cl to 1 Co", "bonds_to_the_slab_Å": {"Si2–Co(s)": [2.23, 2.24], "Si2–Si(s)": [2.63, 2.93], "H3–Co(s)": [1.57], "Cl4–Co(s)": [2.48]}, "own_bonds_Å": {"Cl1–Si2": 2.11, "Si2–H3": 1.82, "Si2–Cl4": 2.23}, "bader_charge_e": -0.19, "bader_charges_e": {"Cl1": -0.74, "Si2": 1.55, "H3": -0.34, "Cl4": -0.67}, "work_function_eV": {"the_layer_alone": 3.91, "with_it": 4.07}, "wavenumbers_cm-1": "68 73 85 145 163 227 273 357 465 511 660 1687", "moment_of_the_cell_μB": {"the_layer_alone": 0.19, "with_it": 0}, "to_the_nearest_spectators_Å": ["Cl1–H(l) 2.97"], "structure_Å": "Cl1 0.00 0.00 2.87; Si2 -0.59 -1.27 1.30; H3 -2.36 -0.97 1.60; Cl4 0.10 -3.16 2.28; Co(s) 0.06 -1.43 -0.83; Si(s) -0.98 0.81 -0.72; Si(s) -1.62 -3.15 -0.24; Co(s) -2.40 -0.95 0.02; Co(s) 0.52 -3.97 -0.03; H(l) -0.48 2.91 3.20"}, "notes": ["Some of the clean face's values are from a cell of another width."], "notes_on_the_results": {"doubts": ["The layer alone has a moment, but r²SCAN+rVV10 would make the whole slab a magnet. So that method ran without spin, and its energy includes rev-vdW-DF2's change with spin, of -0.00 eV."]}, "run_times": ["a search for a fragment's layers with the learned potential PET-MAD (284 atoms): 8,229 s on 16 vCPUs (AMD EPYC).", "anneals by molecular dynamics, and relaxations with a learned potential, and not DFT (154 atoms): 117 s on one shared H100.", "relaxations with a learned potential, and not DFT, 2 runs (154 to 158 atoms): 2 to 3 s each on one shared H100.", "rev-vdW-DF2 relaxation of a slab in our DFT code, 9 runs (154 to 158 atoms): 309 to 1,025 s each on 16 vCPUs (AMD EPYC, Intel Xeon).", "rev-vdW-DF2 single point on a slab in our DFT code, with a search for lower electronic states, 5 runs (154 to 158 atoms): 78 to 3,207 s each on 16 vCPUs (AMD EPYC, Intel Xeon).", "a search for a fragment's poses with the learned potential PET-MAD (132 atoms): 675 s on 16 vCPUs (AMD EPYC).", "a search for a fragment's poses among spectators with the learned potential PET-MAD (158 atoms): 541 s on 16 vCPUs (Intel Xeon).", "r²SCAN+rVV10 single point on a slab in our DFT code, with a search for lower electronic states, 2 runs (154 to 158 atoms): 226 to 317 s each on 16 vCPUs (AMD EPYC, Intel Xeon).", "optB88-vdW single point on a slab in our DFT code, with a search for lower electronic states, 2 runs (154 to 158 atoms): 71 to 1,054 s each on 16 vCPUs (AMD EPYC, Intel Xeon).", "RPBE single point on a slab in our DFT code, with a search for lower electronic states, 2 runs (154 to 158 atoms): 66 to 1,480 s each on 16 vCPUs (Intel Xeon).", "rev-vdW-DF2 force constants of an adsorbate by finite differences in our DFT code (158 atoms): 956 s on 16 vCPUs (AMD EPYC)."]}